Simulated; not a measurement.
{"title": "A matched pair for the selective deposition of TaN: Ta(NtBu)(NMe₂)₃, with aniline as the inhibitor, on Ru(0001) and on SiO₂", "precursor": "Ta(NtBu)(NMe₂)₃ [(tert-butylimido)tris(dimethylamido)tantalum]", "inhibitor": "aniline", "co-reactant": "NH₃ [ammonia]", "series": ["Selective deposition: Ta(NtBu)(NMe₂)₃ [(tert-butylimido)tris(dimethylamido)tantalum], after aniline, on two surfaces. The first is each member in turn, and the second is amorphous SiO₂ with 4.1 OH per nm²", "Selective deposition: each precursor, after aniline, on two surfaces. The first is bare Ru(0001), and the second is amorphous SiO₂ with 4.1 OH per nm²"], "method": "Plane-wave PAW DFT, on periodic slabs. Learned potentials quenched any glass and proposed the poses and paths, and r²SCAN+rVV10 refined the lowest, so it gives the structures, bond lengths and charges. The other functionals' energies are single points on those structures, with hybrids only where the slab has a gap. A lower pose or path may exist, and only a few sorts of first reaction were searched. On a layer those were up to three sorts at what is left of the surface, and one attack on the inhibitor.", "known_errors": "Such calculations failed our test of whether they predict a measured selectivity. A kinetic rule, which we fixed beforehand, turned their energies into a call of growth on one surface, on the other, or with no selectivity. It was right for 22 of 50 published cases (44%), where always saying “no selectivity” is right for 25. Of the 25 selective cases it got 6 and had 3 backwards, and it called 9 of the other 25 selective. Where all the functionals agreed it was right for 19 of 38. On 24 further cases it got 11, as does that same guess. This tests the slabs, the energies and that rule together, and says nothing of any one energy's accuracy. The simpler comparisons of rates that are given here weren't tested themselves, and neither they nor the methods' agreement should be read as a forecast of whether or where a film grows. Each surface is one small, ideal patch, which is taken to stay as it is. A rate is that of the most reactive site that was found, however scarce, so a face with few such sites can seem as reactive as one with many. Steps, grain boundaries, dirt, later reactions, the precursor's decomposition in the gas and the growth of nuclei are left out, so a ratio of first steps' rates isn't a film's selectivity. This method's transition states missed our check against measurements: r²SCAN+rVV10 put 18 of 19, mostly of small molecules on silicon and metals, lower against the gas than experiments do, and was off by 0.38 eV on average (76% of their mean size, or 3.7 decades in a rate at 250 °C), and rev-vdW-DF2 by 0.30 eV (59%). A second check judged r²SCAN+rVV10's mean errors by pass marks that we fixed beforehand. Its measurements are mostly of small molecules, and its desorptions mostly of weakly bound ones, near 200 K. The 55 free-energy barriers to desorption from metals were 22% off, mostly too high, which passes, but is no better than guessing one value for all (rev-vdW-DF2 was 30% off, mostly too low, and misses). Without Au and Ag r²SCAN+rVV10's error is 32%, which would miss. The 31 on bare oxides and graphite were 18% off, which passes (rev-vdW-DF2 was 29% off, and misses). The 20 prefactors of desorption were 1.5 decades off, mostly too high, which only just passes, but is no better than guessing one value for all. The 16 free-energy barriers to a first reaction on metals were 26% off, mostly too low, which misses (rev-vdW-DF2 was 26% off, mostly too low, and misses). The 14 free-energy barriers to a layer's decomposition on metals were 51% off, mostly too high, which misses, and is no better than guessing one value for all (rev-vdW-DF2 was 50% off, and misses). The worst was four times too high, in a perfect layer that left its fragments no free site, and 3 more layers gave no value. The 10 chances that a precursor reacts at a collision were 4.2 decades off, too high in 8, which misses, and is no better than guessing one value for all (rev-vdW-DF2 was 4.0 decades off, too high in 8, and misses). About half of those references are our estimates from the dose that saturates a face, whereas the calculation is for its best site. The 12 chances that H₂ or CH₄ reacts at a collision with a metal were 1.6 decades off, too high in 12, which passes (rev-vdW-DF2 was 1.0 decades off, too high in 10, and passes). The 43 full layers' densities were 27% off, which misses. On metals the outcome was right for 42 of 43 molecules that react on heating, and 18 of 27 that leave whole, which misses. Another 5 of its slowest cases hadn't ended. No rate was checked for a precursor of Mo, Ru or Hf, on a native oxide, or for any precursor on a layer. The SiO₂ slab isn't in its lowest form. The values here count from the slab as it was prepared, unless they say otherwise.", "definitions": "Energies are electronic ones, in eV, with no zero-point term. A binding energy, a top and a reaction energy count from the surface and the molecule apart, and are negative where they lie lower. A reaction's top is its highest saddle, or what stands in for one, and its products may lie higher still. Its barrier is that top above the whole molecule's bound state, as it's given. No barrier was searched between that state and the gas or a path's start, so the desorption barrier is taken as the binding's size. A reaction's values are those of the site where its path was followed, and its product may lie lower at another. A table of the fastest reaction's rates takes each method's own fastest at each temperature. But on a layer each reaction's way in from the gas was followed too, and gives the top where it's the harder step. A layer's loss counts from the intact layer, with any co-reactant apart. It's that of one of the better-held molecules, so a weaker one may go sooner, and the last ones later. A method that has no value for it is given r²SCAN+rVV10's in the fates. Those and the uptakes are a freshly dosed layer's, before any co-reactant. A star marks what is bound to the surface, and ·H a molecule or ligand that has taken up a hydrogen.", "rates": {"about": "Rates are by transition-state theory, from each named method's energies on r²SCAN+rVV10's structures, with a value for each temperature. The spread is the range of the methods' logarithms. rev-vdW-DF2 and optB88-vdW are close kin, so their agreement shows little. Gases are ideal, with their translation, rigid rotation, symmetry number and spin. Calculated vibrations are r²SCAN+rVV10's harmonic ones, of the whole molecule and of the surface's light atoms that it engages. A small imaginary one counts as real, and any under 50 cm⁻¹ is raised to that. Estimated vibrations come from a rule of ours, which turns a gas's rigid motions into soft vibrations and is fitted to calculated ones, so their prefactors are only typical ones. On 919 calculated states, most of them outside that fit, it misses the free energy's thermal part by 12% on average (about 13-fold in a rate at 280 °C), and by far more with bulky ligands, so it's shifted to match a like calculated state where there is one. For a bulky precursor that is bonded or reacting on an insulator's layer, that shift instead comes from fits of ours to how tightly its structure is held, made on about 4,000 calculated states. With each face left out in turn, they miss those states' thermal part by 5% on average (about threefold in a rate at 250 °C). They're less sure in the most crowded states, and at a top that is no saddle. On a conductor's layer the same fits are used, and are less sure, since they were made on insulators. They're corrected there by half of their mean miss on the clean face, for that precursor or else for others. Every site is taken to cover 0.2 nm², to match the calculated one, to ignore its neighbours and to trap each molecule that strikes it while it's empty. Desorption follows from that by detailed balance. “At once” marks a constant over kT/h, about 10¹³ s⁻¹, where this theory fails and no spread is given. A reaction's rate is how fast an unreacted site is converted for good, if that were its only reaction. A product can fall back until its by-product leaves, or until a further step uses it up, which is assumed to take a second. Only the time that a site spends unreacted is counted, so a rate can exceed that step's. A reaction with no barrier, whose product lies below the bound molecule, is taken straight from the gas, with no wait as that molecule, so its rate is an upper limit. A layer's group that leaves as a molecule counts as lost only once it's in the gas. An H atom that splits off an arriving molecule on a metal is assumed not to return. The rate includes the wait for a molecule, so it can't exceed the collisions, and methods that all reach that limit may still differ on the barrier. Tunnelling, other conformers and a weakly bound molecule's free gliding are left out, so the spread isn't the whole error. These are single steps on an ideal face, and not rates of growth.", "celsius": [150, 250, 350], "pressures_Pa": {"precursor": 10, "inhibitor": 100, "co-reactant": 100}}, "surfaces": {"Ru(0001)": {"is": "bare Ru(0001)", "work_function_eV": {"r²SCAN+rVV10": 5.15}}, "SiO₂": {"is": "amorphous SiO₂ with 4.1 OH per nm²", "note": "This is one patch of 1.5 nm² of one glass, whose sites differ from each other and from other patches'. It has strained small rings, and hollows about 5 Å deep.", "slab's_band_edges_from_the_vacuum_eV": {"r²SCAN+rVV10": {"highest_filled": -8.15, "lowest_empty": -1.93}, "HSE06-D3(BJ)": {"highest_filled": -9.09, "lowest_empty": -1.75}}}}, "precursor_on_the_clean_surfaces": {"Ru(0001)": {"cell": "1.01 nm², 64 atoms before the gas, 3×3 k-points and 510 eV", "doubts": ["Some of these results are doubtful; see the notes after them."], "whole_molecule": {"held_by": "4 bonds between its Ta and the face's Ru and 3 bonds between its N and the face's Ru", "shortest_distances_Å": {"its Ta to the face's Ru": 2.51, "its N to the face's Ru": 2.11}, "its_most_stretched_bond": "Ta–N, by 14%", "bader_charge_of_the_bound_molecule_e": -0.28, "binding_energy_eV": {"r²SCAN+rVV10": -4.02, "rev-vdW-DF2": -3.28, "optB88-vdW": -3.32, "spread": "0.74 eV (18%)"}, "vibrations": "calculated", "desorption": {"log10_prefactor_per_second_at_250_C": 23.7, "log10_rate_constant_per_second": {"r²SCAN+rVV10": [-24.5, -15.2, -9.0], "rev-vdW-DF2": [-15.7, -8.1, -3.1], "optB88-vdW": [-16.1, -8.5, -3.4], "spread": [8.8, 7.1, 5.9]}}}, "fastest_reaction_by_r²SCAN+rVV10_at_250_C": {"equation": "Ta(NtBu)(NMe₂)₃ → C₁₀H₂₆N₄Ta* + H*, by C–H scission", "doubts": ["Some of these results are doubtful; see the notes after them."], "sort": "scission of one of its C–H bonds", "lengths_at_its_top_Å": {"C–H, parting": 1.5}, "bader_charge_of_the_gas's_atoms_at_its_end_e": -0.69, "barrier_eV": {"r²SCAN+rVV10": 0.43, "rev-vdW-DF2": 0.5, "optB88-vdW": 0.66, "spread": "0.23 eV (53%)"}, "top_eV": {"r²SCAN+rVV10": -3.59, "rev-vdW-DF2": -2.78, "optB88-vdW": -2.67, "spread": "0.92 eV (26%)"}, "reaction_energy_eV": {"r²SCAN+rVV10": -4.68, "rev-vdW-DF2": -3.8, "optB88-vdW": -3.63, "spread": "1.05 eV (22%)"}, "vibrations": "calculated and estimated", "log10_prefactor_per_second_at_250_C": 12.7, "notes_on_the_results": {"doubts": ["On its path the molecule comes near its periodic image, so the values include that contact."]}}, "log10_rate_of_the_fastest_reaction_per_site_per_second": {"r²SCAN+rVV10": [4.1, 4.1, 4.0], "rev-vdW-DF2": [4.1, 4.1, 4.0], "optB88-vdW": [4.1, 4.1, 4.0], "spread": [0.0, 0.0, 0.0]}, "other_reactions": [{"equation": "Ta(NtBu)(NMe₂)₃ → Ta(NtBu)(NMe₂)₂* + NMe₂*", "doubts": ["Some of these results are doubtful; see the notes after them."], "r²SCAN+rVV10": {"reaction_energy_eV": -4.38}, "notes_on_the_results": {"doubts": ["On its path the molecule comes near its periodic image, so the values include that contact."]}}, {"equation": "Ta(NtBu)(NMe₂)₃ → Ta(NMe₂)₃* + NtBu*", "doubts": ["Some of these results are doubtful; see the notes after them."], "r²SCAN+rVV10": {"top_eV": -3.22, "reaction_energy_eV": -3.85}, "notes_on_the_results": {"doubts": ["At 250 °C its product mostly falls back.", "On its path the molecule comes near its periodic image, so the values include that contact."]}}], "notes_on_the_results": {"doubts": ["The bound molecule comes within 2.7 Å of its periodic image, so its energy includes that contact."]}}, "SiO₂": {"cell": "1.45 nm², 101 atoms before the gas, 1×1 k-points and 540 eV", "whole_molecule": {"held_by": "1 hydrogen bond between its N and the face's H", "shortest_distances_Å": {"its N to the face's H": 1.63}, "its_most_stretched_bond": "Ta–N, by 3%", "bader_charge_of_the_bound_molecule_e": 0.14, "binding_energy_eV": {"r²SCAN+rVV10": -1.41, "rev-vdW-DF2": -1.31, "optB88-vdW": -1.71, "HSE06-D3(BJ)": -1.52, "ωB97M-V": -1.38, "spread": "0.40 eV (28%)"}, "vibrations": "calculated", "desorption": {"log10_prefactor_per_second_at_250_C": 20.2, "log10_rate_constant_per_second": {"r²SCAN+rVV10": [4.3, 7.4, 9.4], "rev-vdW-DF2": [5.4, 8.3, 10.2], "optB88-vdW": [0.7, 4.4, 6.9], "HSE06-D3(BJ)": [2.9, 6.3, 8.5], "ωB97M-V": [4.6, 7.6, 9.6], "spread": [4.7, 3.9, 3.3]}}}, "fastest_reaction_by_r²SCAN+rVV10_at_250_C": {"equation": "O–H* + Ta(NtBu)(NMe₂)₃ → O–Ta(NtBu)(NMe₂)₂* + HNMe₂", "doubts": ["Some of these results are doubtful; see the notes after them."], "sort": "exchange of its NMe₂ with the face's O–H", "lengths_at_its_top_Å": {"O–H, parting": 1.55, "H–N, forming": 1.07, "Ta–O, forming": 3.28}, "barrier_eV": {"r²SCAN+rVV10": 0.16, "rev-vdW-DF2": 0.11, "optB88-vdW": 0.12, "HSE06-D3(BJ)": 0.13, "ωB97M-V": 0.13, "spread": "0.05 eV (31%)"}, "top_eV": {"r²SCAN+rVV10": -1.24, "rev-vdW-DF2": -1.2, "optB88-vdW": -1.59, "HSE06-D3(BJ)": -1.39, "ωB97M-V": -1.25, "spread": "0.39 eV (31%)"}, "reaction_energy_with_the_by_product_in_the_gas_eV": {"r²SCAN+rVV10": -1.34, "rev-vdW-DF2": -1.25, "optB88-vdW": -1.52, "HSE06-D3(BJ)": -1.52, "ωB97M-V": -1.43, "spread": "0.27 eV (20%)"}, "the_same_with_the_product_settled_to_a_lower_form_which_the_rates_do_not_use_eV": {"r²SCAN+rVV10": -1.51, "rev-vdW-DF2": -1.41, "optB88-vdW": -1.68, "HSE06-D3(BJ)": -1.66, "ωB97M-V": -1.52, "spread": "0.27 eV (18%)"}, "desorption_barrier_of_the_by_product_eV": {"r²SCAN+rVV10": 0.79, "rev-vdW-DF2": 0.67, "optB88-vdW": 0.79, "HSE06-D3(BJ)": 0.67, "ωB97M-V": 0.8, "spread": "0.13 eV (16%)"}, "vibrations": "calculated", "log10_prefactor_per_second_at_250_C": 12.2, "notes_on_the_results": {"doubts": ["Another proposed path, which might be lower, came to nothing in DFT.", "Its saddle is very loose, or another motion's."]}}, "log10_rate_of_the_fastest_reaction_per_site_per_second": {"r²SCAN+rVV10": [4.1, 4.1, 4.0], "rev-vdW-DF2": [4.1, 4.1, 3.9], "optB88-vdW": [4.1, 4.1, 4.0], "HSE06-D3(BJ)": [4.1, 4.1, 4.0], "ωB97M-V": [4.1, 4.1, 4.0], "spread": [0.0, 0.0, 0.1]}, "other_reactions": [{"equation": "O–H* + Ta(NtBu)(NMe₂)₃ → O–Ta(NHtBu)(NMe₂)₃*", "r²SCAN+rVV10": {"reaction_energy_eV": -2.49}, "notes_on_the_results": {"doubts": ["No barrier was found."]}}]}}, "inhibitor_on_the_clean_surfaces": {"Ru(0001)": {"cell": "1.01 nm², 64 atoms before the gas, 3×3 k-points and 510 eV", "whole_molecule": {"held_by": "3 bonds between its C and the face's Ru and 1 bond between its N and the face's Ru", "shortest_distances_Å": {"its C to the face's Ru": 2.15, "its N to the face's Ru": 2.21}, "its_most_stretched_bond": "C–C, by 4%", "bader_charge_of_the_bound_molecule_e": -0.29, "binding_energy_eV": {"r²SCAN+rVV10": -3.48, "rev-vdW-DF2": -3.03, "optB88-vdW": -2.75, "spread": "0.73 eV (21%)"}, "vibrations": "calculated", "desorption": {"log10_prefactor_per_second_at_250_C": 19.0, "log10_rate_constant_per_second": {"r²SCAN+rVV10": [-22.2, -14.3, -8.9], "rev-vdW-DF2": [-16.8, -10.0, -5.3], "optB88-vdW": [-13.5, -7.2, -3.0], "spread": [8.7, 7.1, 5.9]}}}, "fastest_reaction_by_r²SCAN+rVV10_at_250_C": {"equation": "aniline → NHPh* + H*, by N–H scission", "doubts": ["Some of these results are doubtful; see the notes after them."], "sort": "scission of its N–H bond", "lengths_at_its_top_Å": {"N–H, parting": 1.45}, "bader_charge_of_the_gas's_atoms_at_its_end_e": -1.01, "barrier_eV": {"r²SCAN+rVV10": 0.95, "rev-vdW-DF2": 0.91, "optB88-vdW": 0.94, "spread": "0.04 eV (4%)"}, "reaction_energy_eV": {"r²SCAN+rVV10": -3.47, "rev-vdW-DF2": -3.03, "optB88-vdW": -2.73, "spread": "0.74 eV (21%)"}, "vibrations": "calculated and estimated", "log10_prefactor_per_second_at_250_C": 13.3, "notes_on_the_results": {"doubts": ["By r²SCAN+rVV10 at 250 °C its H could return within a second, so its rate holds only if that H is carried off.", "Its reaction energy is that of a lower form of the product, to which no way was calculated."]}}, "log10_rate_of_the_fastest_reaction_per_site_per_second": {"r²SCAN+rVV10": [4.1, 5.3, 5.3], "rev-vdW-DF2": [4.6, 5.3, 5.3], "optB88-vdW": [4.2, 5.3, 5.3], "spread": [0.5, 0.0, 0.0]}, "other_reactions": [{"equation": "aniline → C₆H₆N* + H*, by C–H scission", "r²SCAN+rVV10": {"reaction_energy_eV": -3.14}}]}, "SiO₂": {"cell": "1.45 nm², 101 atoms before the gas, 1×1 k-points and 540 eV", "whole_molecule": {"held_by": "1 hydrogen bond between its N and the face's H", "shortest_distances_Å": {"its N to the face's H": 1.73}, "bader_charge_of_the_bound_molecule_e": 0.11, "binding_energy_eV": {"r²SCAN+rVV10": -1.13, "rev-vdW-DF2": -1.03, "optB88-vdW": -1.3, "HSE06-D3(BJ)": -1.16, "ωB97M-V": -1.17, "spread": "0.27 eV (24%)"}, "vibrations": "calculated", "desorption": {"log10_prefactor_per_second_at_250_C": 17.4, "log10_rate_constant_per_second": {"r²SCAN+rVV10": [5.1, 7.5, 9.0], "rev-vdW-DF2": [6.3, 8.5, 9.9], "optB88-vdW": [3.1, 5.8, 7.7], "HSE06-D3(BJ)": [4.7, 7.2, 8.8], "ωB97M-V": [4.7, 7.1, 8.7], "spread": [3.2, 2.7, 2.2]}}}, "fastest_reaction_by_r²SCAN+rVV10_at_250_C": {"equation": "OH* + aniline → NHPh* + H₂O", "doubts": ["Some of these results are doubtful; see the notes after them."], "sort": "condensation of its N–H with the face's O–H group", "lengths_at_its_top_Å": {"N–H, parting": 1.34, "O–H, parting": 1.34, "Si–N, forming": 1.85, "H–O, forming": 1.18}, "barrier_eV": {"r²SCAN+rVV10": 1.66, "rev-vdW-DF2": 1.54, "optB88-vdW": 1.68, "HSE06-D3(BJ)": 1.67, "ωB97M-V": 1.8, "spread": "0.26 eV (16%)"}, "desorption_barrier_of_the_by_product_eV": {"r²SCAN+rVV10": 0.5, "rev-vdW-DF2": 0.38, "optB88-vdW": 0.46, "HSE06-D3(BJ)": 0.39, "ωB97M-V": 0.47, "spread": "0.12 eV (24%)"}, "vibrations": "calculated", "log10_prefactor_per_second_at_250_C": 11.8, "notes_on_the_results": {"doubts": ["An approximate top stands in for its transition state, so its rate is rough.", "Its top is a saddle that a separate search of ours found, and wasn't converged again here."]}}, "log10_rate_of_the_fastest_reaction_per_site_per_second": {"r²SCAN+rVV10": [-6.4, -4.9, -4.1], "rev-vdW-DF2": [-5.8, -4.7, -4.0], "optB88-vdW": [-6.5, -3.6, -3.0], "HSE06-D3(BJ)": [-6.5, -4.7, -4.0], "ωB97M-V": [-8.1, -5.9, -5.0], "spread": [2.3, 2.3, 2.0]}, "other_reactions": [{"equation": "aniline → NHPh* + H*, by N–H scission, opening one of the face's Si–O bonds", "r²SCAN+rVV10": {"reaction_energy_eV": -0.46}, "notes_on_the_results": {"doubts": ["At 250 °C its product mostly falls back."]}}]}}, "inhibitor_layers": {"Ru(0001)": {"form": "a layer of C₆H₆N from aniline, held by N–Ru and C–Ru bonds (aniline → C₆H₆N* + ½ H₂)", "molecules_in_the_cell": 3, "molecules_per_nm2": 1.9, "height_Å": 2.6, "bonds_to_the_face": {"N–Ru": {"for_each_molecule": 1.0, "mean_Å": 2.14}, "C–Ru": {"for_each_molecule": 4.7, "mean_Å": 2.28}}, "share_of_the_face_hidden_from_above": 0.74, "widest_opening_from_above_Å": 3.6, "widest_opening_with_one_missing_Å": 6.8, "energy_of_adding_the_first_eV": {"r²SCAN+rVV10": -2.85, "rev-vdW-DF2": -2.47, "optB88-vdW": -2.26, "spread": "0.59 eV (21%)"}, "loss_by_NH₃": {"equation": "C₆H₆N* + NH₃ → aniline + NH₂*", "doubts": ["Some of these results are doubtful; see the notes after them."], "top_eV": {"rev-vdW-DF2": -0.57, "optB88-vdW": -0.53}, "note": "In r²SCAN+rVV10 its top is crossed far faster than this, and the rate is set by the escape of what leaves.", "reaction_energy_with_the_by_product_adsorbed_eV": {"rev-vdW-DF2": -0.61, "optB88-vdW": -0.59}, "reaction_energy_with_the_by_product_in_the_gas_eV": {"r²SCAN+rVV10": 2.1, "rev-vdW-DF2": 1.79, "optB88-vdW": 1.59, "spread": "0.51 eV (24%)"}, "vibrations": "calculated", "log10_rate_per_molecule_per_second": {"r²SCAN+rVV10": [-17.9, -12.9, -9.5], "rev-vdW-DF2": [-14.1, -9.8, -7.0], "optB88-vdW": [-11.7, -7.9, -5.4], "spread": [6.2, 5.0, 4.1]}, "notes_on_the_results": {"doubts": ["The layer is crowded, in that its weakest molecule gains 0.5 eV less than a lone one in r²SCAN+rVV10. Any one molecule's loss can relieve that, so a fast loss may only thin the layer."]}}}, "SiO₂": {"form": "a layer of C₆H₆N from aniline, held by N–Si bonds, in place of some of the face's OH (aniline + OH* → C₆H₆N* + H₂O)", "molecules_in_the_cell": 5, "molecules_per_nm2": 3.4, "height_Å": 3.9, "bonds_to_the_face": {"N–Si": {"mean_Å": 1.7}}, "hydrogen_bonds": {"the face's O–H to its N": {"for_each_molecule": 0.2, "mean_Å": 1.78}, "its N–H to the face's O": {"for_each_molecule": 0.2, "mean_Å": 2.17}}, "share_of_the_face_hidden_from_above": 0.81, "widest_opening_from_above_Å": 3.2, "widest_opening_with_one_missing_Å": 4.3, "energy_of_adding_the_first_eV": {"r²SCAN+rVV10": 0.11, "rev-vdW-DF2": 0.12, "optB88-vdW": -0.07, "HSE06-D3(BJ)": -0.05, "ωB97M-V": 0.0, "spread": "0.19 eV (173%)"}, "notes_on_the_results": {"doubts": ["By r²SCAN+rVV10 this form wouldn't be taken up in 100 s at 100 Pa and then stay for a second, between 100 and 300 °C, so the layer may not form.", "At 200 °C, with the inhibitor at 100 Pa and what it gives off at 0.1 Pa, this layer's free energy is about 0.4 eV a cell above that of a layer of 1 molecule, by r²SCAN+rVV10 and a lone molecule's thermal terms. So it would fill only with more of the inhibitor, or less of that gas."]}}}, "precursor_on_a_full_layer": {"Ru(0001)": {"cell": "1.57 nm², with 139 atoms in the slab and its layer, 2×2 k-points and a cutoff of 510 eV", "not_searched": ["The clean face's reaction Ta(NtBu)(NMe₂)₃ → Ta(NMe₂)₃* + NtBu* wasn't searched here."], "whole_molecule": {"held_by": "no bond or hydrogen bond, going by distances", "shortest_distances_Å": {"its H to the face's Ru": 2.47}, "height_of_its_Ta_above_the_undisturbed_layer's_highest_heavy_atom_Å": 3.5, "bader_charge_of_the_bound_molecule_e": 0.0, "binding_energy_eV": {"r²SCAN+rVV10": -1.15, "rev-vdW-DF2": -0.94, "optB88-vdW": -1.27, "spread": "0.33 eV (29%)"}, "vibrations": "estimated", "desorption": {"log10_prefactor_per_second_at_250_C": 19.8, "log10_rate_constant_per_second": {"r²SCAN+rVV10": [7.4, 9.8, 11.4], "rev-vdW-DF2": [9.8, 11.8, 13.0], "optB88-vdW": [6.0, 8.7, 10.4], "spread": [3.8, 3.1, 2.6]}}}, "fastest_reaction_by_r²SCAN+rVV10_at_250_C": {"equation": "Ta(NtBu)(NMe₂)₃ → C₁₀H₂₆N₄Ta* + H*, by C–H scission", "doubts": ["Some of these results are doubtful; see the notes after them."], "sort": "scission of one of its C–H bonds", "lengths_at_its_top_Å": {"C–H, parting": 1.71}, "barrier_eV": {"r²SCAN+rVV10": 0.74, "rev-vdW-DF2": 0.77, "optB88-vdW": 0.89, "spread": "0.15 eV (20%)"}, "top_eV": {"r²SCAN+rVV10": -0.41, "rev-vdW-DF2": -0.17, "optB88-vdW": -0.38, "spread": "0.24 eV (59%)"}, "reaction_energy_eV": {"r²SCAN+rVV10": -1.14, "rev-vdW-DF2": -0.75, "optB88-vdW": -0.87, "spread": "0.39 eV (34%)"}, "vibrations": "estimated", "log10_prefactor_per_second_at_250_C": 12.6, "notes_on_the_results": {"doubts": ["By r²SCAN+rVV10 at 250 °C its H could return within a second, so its rate holds only if that H is carried off."]}}, "log10_rate_of_the_fastest_reaction_per_site_per_second": {"r²SCAN+rVV10": [2.9, 1.7, 0.9], "rev-vdW-DF2": [0.1, -0.6, -1.0], "optB88-vdW": [2.5, 1.4, 0.7], "spread": [2.8, 2.3, 1.9]}, "other_reactions": [{"equation": "[C₆H₅N]H* + Ta(NtBu)(NMe₂)₃ → [C₆H₅N]Ta(NtBu)(NMe₂)₂* + HNMe₂, where the inhibitor's group is in square brackets", "r²SCAN+rVV10": {"top_eV": -0.39, "reaction_energy_with_the_by_product_in_the_gas_eV": -0.93}}]}, "SiO₂": "It wasn't calculated, since this layer isn't shown to stay at any of these temperatures, by any of the methods."}, "precursor_on_a_layer_with_one_molecule_missing": {"Ru(0001)": {"cell": "1.57 nm², with 126 atoms in the slab and its layer, 2×2 k-points and a cutoff of 510 eV", "not_searched": ["No further reaction was searched, since in the learned potential the precursor reacts freely with the face itself."], "whole_molecule": {"held_by": "bonding of its Ta to the face's Ru and bonding of its N to the face's Ru", "shortest_distances_Å": {"its Ta to the face's Ru": 2.7}, "height_of_its_Ta_above_the_undisturbed_layer's_highest_heavy_atom_Å": 0.2, "bader_charge_of_the_bound_molecule_e": -0.13, "binding_energy_eV": {"r²SCAN+rVV10": -3.08, "rev-vdW-DF2": -2.26, "optB88-vdW": -2.29, "spread": "0.82 eV (27%)"}, "vibrations": "estimated", "desorption": {"log10_prefactor_per_second_at_250_C": 25.5, "log10_rate_constant_per_second": {"r²SCAN+rVV10": [-10.8, -3.8, 0.9], "rev-vdW-DF2": [-1.0, 4.1, 7.5], "optB88-vdW": [-1.4, 3.8, 7.3], "spread": [9.8, 7.9, 6.6]}}}, "fastest_reaction_by_r²SCAN+rVV10_at_250_C": {"equation": "Ta(NtBu)(NMe₂)₃ → Ta(NtBu)(NMe₂)₂* + NMe₂*", "doubts": ["Some of these results are doubtful; see the notes after them."], "sort": "scission of its Ta–NMe₂ bond", "lengths_at_its_top_Å": {"Ta–N, parting": 2.61}, "barrier_eV": {"r²SCAN+rVV10": 1.22, "rev-vdW-DF2": 1.06, "optB88-vdW": 1.06, "spread": "0.16 eV (13%)"}, "top_eV": {"r²SCAN+rVV10": -1.86, "rev-vdW-DF2": -1.19, "optB88-vdW": -1.24, "spread": "0.67 eV (36%)"}, "reaction_energy_eV": {"r²SCAN+rVV10": -2.25, "rev-vdW-DF2": -1.56, "optB88-vdW": -1.6, "spread": "0.69 eV (31%)"}, "vibrations": "estimated", "log10_prefactor_per_second_at_250_C": 14.4, "notes_on_the_results": {"doubts": ["By r²SCAN+rVV10 at 250 °C its product mostly falls back, so its rate rests on the assumed further step, and would be higher if that is quicker, as when its parts move apart on the metal or one of them desorbs."]}}, "log10_rate_of_the_fastest_reaction_per_site_per_second": {"r²SCAN+rVV10": [-8.0, -6.2, -4.9], "rev-vdW-DF2": [-6.3, -5.2, -7.3], "optB88-vdW": [-6.3, -4.9, -7.0], "spread": [1.7, 1.3, 2.4]}}, "SiO₂": "It wasn't calculated, since this layer isn't shown to stay at any of these temperatures, by any of the methods."}, "comparison": {"about": "These are calculated steps on ideal slabs, and no forecast of whether or where a film grows, even where the methods agree. A rule that we built on such steps called 22 of 50 published cases of selective deposition rightly (44%), where always saying “no selectivity” gets 25. What follows comes from the same states as the rates above. The precursor's uptake is how often an empty site gains it for at least a second. Where the bound molecule stays that long, every collision is assumed to count, less any that a calculated saddle before that state turns back. Otherwise it's the collisions times the chance of its likeliest reaction that leaves its central atom there. It has a range where a product can fall back or carry that atom off, or where the whole molecule, if it ignored its neighbours, would fill most sites but leaves within a second, as the further step that uses that state up takes a second or no time. Where r²SCAN+rVV10 has a by-product leave within that second, its calculated exit is the further step, and gives no range. By our own criterion the inhibitor stays where a lone molecule takes the layer's form within 100 s at 100 Pa, and then can't return to the gas within a second. A form that loses an H to a metal, or an acidic one to a bare metallic nitride's N or a metal's adsorbed O (whose hop to the metal is assumed), stays instead unless it's over 0.2 eV uphill in free energy, with that H adsorbed or gone as H₂ at 0.1 Pa, and always where we lack the H's energy. The layer is then taken to be complete, unless heat removes one of its molecules, or takes one over the top of a scission on a metal (other than a β hydrogen's), within a second, which may only thin it, and the precursor then has no rate. Nor has it where a form that wouldn't last crosses such a top, or loses one of two fragments other than H, sooner than it returns to the gas. Otherwise, where no form stays the surface is taken to be clean, though a few molecules may still break there, and where only another form does, whose layer wasn't calculated, the precursor has no rate. A layer is full by our own cut-off on what a further molecule gains, and a missing molecule's site is as it was before the inhibitor came. Further bonds, cross-links and reactions of a molecule's leftover ligands are left out, and only a few sorts of loss were searched. A form that has given off a by-product is assumed not to return, though on a hydroxylated oxide it might, by taking a neighbouring OH's proton.", "the_inhibitor's_fate": {"Ru(0001)": {"note": "These leave out its decomposition, which has no calculated rate.", "r²SCAN+rVV10": ["stays unless it decomposes", "stays unless it decomposes", "stays unless it decomposes"], "rev-vdW-DF2": ["stays unless it decomposes", "stays unless it decomposes", "stays unless it decomposes"], "optB88-vdW": ["stays unless it decomposes", "stays unless it decomposes", "stays unless it decomposes"]}, "SiO₂": {"r²SCAN+rVV10": ["reacts too slowly to stay", "reacts too slowly to stay", "reacts too slowly to stay"], "rev-vdW-DF2": ["reacts too slowly to stay", "reacts too slowly to stay", "reacts too slowly to stay"], "optB88-vdW": ["reacts too slowly to stay", "reacts too slowly to stay", "reacts too slowly to stay"], "HSE06-D3(BJ)": ["reacts too slowly to stay", "reacts too slowly to stay", "reacts too slowly to stay"], "ωB97M-V": ["reacts too slowly to stay", "reacts too slowly to stay", "reacts too slowly to stay"]}}, "log10_of_the_precursor's_uptake_on_Ru(0001)_over_that_on_SiO₂": {"without the inhibitor": {"r²SCAN+rVV10": [0.0, 0.0, 0.1], "rev-vdW-DF2": [0.0, 0.0, 0.1], "optB88-vdW": [0.0, 0.0, 0.0], "spread": [0.0, 0.0, 0.1]}}, "at_250_C": {"the inhibitor": "By r²SCAN+rVV10, on Ru(0001) the inhibitor stays unless it decomposes, and on SiO₂ it reacts too slowly to stay. On Ru(0001) one more molecule would still lower the free energy, by about 0.2 eV, so a real layer may be denser, and may block better. On Ru(0001) no rate is given for the layer's loss by heat. On SiO₂ the inhibitor would react in about 10^4.9 s, so a longer dose or a slightly lower barrier would leave some of it. On SiO₂ the inhibitor's own barrier is rough, as its top is no saddle.", "without the inhibitor": "By r²SCAN+rVV10, on Ru(0001) the precursor binds by 4.0 eV and stays, and is assumed to be taken up at every collision, which is an upper limit, as any barrier on its way in is left out. On SiO₂ the precursor is taken up by reacting (O–H* + Ta(NtBu)(NMe₂)₃ → O–Ta(NtBu)(NMe₂)₂* + HNMe₂), at about 10^4 s⁻¹. Its calculated uptake is within tenfold on the two by all 3 methods. It's over 1 s⁻¹ on both by all 3 methods."}}, "run_times": {"about": "Measured hours of all the calculations that this pair draws on, most of which other records share. A card is a GPU.", "programs": ["dft", "dft", "PET-MAD-S 1.6.0", "dft-python", "simple-dftd3 1.7"], "r²SCAN+rVV10": {"core_hours": 1739.28}, "rev-vdW-DF2": {"core_hours": 238.72}, "optB88-vdW": {"core_hours": 207.48}, "HSE06-D3(BJ)": {"core_hours": 29.64, "card_hours": 0.09}, "ωB97M-V": {"core_hours": 84.13, "card_hours": 0.17}, "searches, and other runs": {"core_hours": 558.22, "card_hours": 0.27}}}